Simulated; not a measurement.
{"formula": "CaRu2Al9", "space_group": "P6/mmm", "property": "plasma frequency and Fermi velocity", "method": {"name": "r²SCAN", "program": "The DFT code and BoltzTraP2 26.3.1", "known_error": "In our tests on 28 metals, its plasma frequencies missed the measured ones by 13% in the median and were mostly too high, most of all in the magnets Fe and FeSn, at 1.7 and 2.6 times the measured."}, "notes": ["BoltzTraP2 interpolated the bands from 110 irreducible k-points. The sums over the Fermi surface are at 300 K, without spin–orbit coupling. The plasma frequency is Drude's, unscreened. All electrons are taken to have one mean free path λ, which isn't calculated. Correlations that make electrons heavier are left out."], "values": {"plasma_frequency_eV": 2.75, "rms_fermi_velocity_1e5_m_per_s": 4.62, "resistivity_times_mean_free_path_1e-16_ohm_m2": 32.1, "lowest_plasma_frequency_eV": 2.15, "highest_plasma_frequency_eV": 3.67, "resistivity_times_mean_free_path_along_best_axis_1e-16_ohm_m2": 19.5, "resistivity_times_mean_free_path_along_worst_axis_1e-16_ohm_m2": 47.4}, "structure": {"cell": {"a": 8.528, "c": 3.245}, "sites": [["Ca", "1a", 0, 0, 0], ["Ru", "2c", "1/3", "2/3", 0], ["Al", "3f", 0.5, 0, 0], ["Al", "6m", 0.1948, 0.3896, 0.5]], "relaxed_in": "r²SCAN", "starting_structure": "a calculated one from the Alexandria database"}, "ground_state": {"method": "r²SCAN", "program": "dft", "energy_above_hull_meV_per_atom": 90, "magnetic_order": "none"}, "notes_on_the_results": {"notes": ["The plasma frequency is 2.15 eV in the ab plane and 3.67 along c, with a root mean square of 2.75. On their own k-mesh, these sums have 0.23 states per eV and atom at the Fermi level.", "The resistivity times λ is 47.4 × 10⁻¹⁶ Ω m² in the ab plane and 19.5 along c, with a harmonic mean of 32.1."]}, "run_times": {"this_property": ["r²SCAN single point with band energies (12 atoms, 300 k-points, bands at 56 k-points): 15 s on 4 vCPUs (Intel Xeon).", "r²SCAN single point with band energies, 2 runs (12 atoms, 300 k-points): 6 s (bands at 110 k-points) and 11 s (bands at 320 k-points) on 16 vCPUs.", "BoltzTraP2, band interpolation and Boltzmann transport, 2 runs (12 atoms, 5 bands): 4 s (56 irreducible k-points) and 5 s (110 irreducible k-points) on 4 vCPUs (AMD EPYC).", "Together these used 6.1 vCPU-minutes."]}}